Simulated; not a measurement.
{"material": "amorphous Ga₀.₉Mg₀.₁O₁.₄₅ on 4H-SiC", "family": "amorphous insulators on GaN and silicon carbide", "design": {"channel": "4H-SiC", "host": "Ga", "guest": "Mg", "share": 0.1, "nitrogen": 0}, "what": "one periodic stack of amorphous Ga₀.₉Mg₀.₁O₁.₄₅ and 4H-SiC(0001), with two interfaces", "formula": "Ga42Mg5C120H24O80Si120", "method": "Quenched from the melt with the learned potential PET-MAD, and partly relaxed in r²SCAN with the channel's inner planes held. The barriers use this stack's line-up, HSE06 edges for the channel, and dielectric-dependent PBE0 edges for the vibrating glass. The channel is two mirrored halves, whose backs are capped with hydrogen and face each other across a gap.", "check_against_measurements": {"summary": "Barriers for holes were compared with 18 photoemission values from three groups, mostly of simple oxides on GaN. A change of insulator within one group's values was 0.63 eV off, against 1.03 eV for predicting no change, but among the metal oxides alone it was hardly better than predicting no change. Barriers for electrons failed the same check (1.6 eV off, no better than no change), and oxynitrides, the interface's own dipole and the other properties are unchecked.", "properties": {"barrier for holes": {"bar": "missed, with an error in a change of 0.63 eV, where 0.5 was allowed and predicting no change gives 1.03", "least_change_taken_as_resolved": "0.65 eV"}}, "failed": {"barrier for electrons": "an error in a change of 1.63 eV, against a bar of 0.50 and 1.60 for predicting no change"}}, "known_limit": "Against 12 measured cases on GaN and SiC, ten of this method's conduction edges were within about 0.8 eV, as often high as low. MgO's was about 3 eV too low, and that of an oxide of Al and Ti 1.5 eV too high. So a change in the barrier for electrons between insulators was no better than predicting none.", "caveats": ["By our own rule, a cell is partly crystallised if its cations' strongest Bragg peak is over half a perfect crystal's. Glassy ones have 0.15 to 0.4 of it, and some lie between.", "The hybrid's gaps of these glasses can miss those of real films by about 2 eV either way. Silica's is 9.9 eV against a measured 8.9 (Afanas'ev and Stesmans, 2000), and MgO's barriers on GaN are 2.3 eV for holes and 0.1 for electrons, against a measured 1.2 and 2.8 (Supardan and colleagues, 2019)."], "quench_ps": 13.8, "partly_crystallised": false, "strongest_bragg_peak_of_the_cations": 0.362, "barriers_ev": {"electrons": -0.823, "holes": 2.509}, "r2scan_gap_at_one_k_point_ev": 1.984, "largest_force_left_ev_angstrom": 0.042, "structure_from_learned_potential": {"lattice_angstrom": [[9.228, 5.328, 0.0], [-9.228, 5.328, 0.0], [0.0, 0.0, 45.015]], "sites_fractional": [["Si", 0.9994, 0.5057, 0.6085], ["Si", 0.1658, 0.8421, 0.61], ["Si", 0.9968, 0.0019, 0.6093], ["Si", 0.1666, 0.34, 0.6087], ["Si", 0.3313, 0.6714, 0.6083], ["Si", 0.3314, 0.1724, 0.6085], ["Si", 0.4982, 0.5064, 0.6089], ["Si", 0.6641, 0.8365, 0.6081], ["Si", 0.5007, 0.0089, 0.6094], ["Si", 0.6679, 0.3405, 0.6086], ["Si", 0.8311, 0.6731, 0.6099], ["Si", 0.8302, 0.1721, 0.6093], ["C", 0.1658, 0.673, 0.5955], ["C", 0.3339, 0.0063, 0.5951], ["C", 0.1637, 0.1703, 0.5953], ["C", 0.3321, 0.5051, 0.5941], ["C", 0.4985, 0.8391, 0.5954], ["C", 0.4995, 0.339, 0.5953], ["C", 0.6645, 0.6707, 0.5946], ["C", 0.8314, 0.0044, 0.5956], ["C", 0.6664, 0.1724, 0.5943], ["C", 0.8337, 0.5066, 0.5952], ["C", 0.9985, 0.8375, 0.5948], ["C", 0.9985, 0.337, 0.5952], ["Si", 0.1663, 0.6678, 0.5532], ["Si", 0.3335, 0.0011, 0.5532], ["Si", 0.166, 0.167, 0.5531], ["Si", 0.3332, 0.5008, 0.5527], ["Si", 0.4997, 0.8343, 0.5531], ["Si", 0.4999, 0.3342, 0.5531], ["Si", 0.6663, 0.6672, 0.5529], ["Si", 0.8331, 0.0007, 0.5532], ["Si", 0.6666, 0.1675, 0.5529], ["Si", 0.8335, 0.5013, 0.5531], ["Si", 0.9997, 0.8339, 0.5532], ["Si", 0.9995, 0.3337, 0.5531], ["C", 0.1667, 0.5, 0.539], ["C", 0.3333, 0.8333, 0.539], ["C", 0.1667, 1.0, 0.539], ["C", 0.3333, 0.3333, 0.539], ["C", 0.5, 0.6667, 0.539], ["C", 0.5, 0.1667, 0.539], ["C", 0.6667, 0.5, 0.539], ["C", 0.8333, 0.8333, 0.539], ["C", 0.6667, 1.0, 0.539], ["C", 0.8333, 0.3333, 0.539], ["C", 0.0, 0.6667, 0.539], ["C", 0.0, 0.1667, 0.539], ["Si", 0.1667, 0.5, 0.4969], ["Si", 0.3333, 0.8333, 0.4969], ["Si", 0.1667, 1.0, 0.4969], ["Si", 0.3333, 0.3333, 0.4969], ["Si", 0.5, 0.6667, 0.4969], ["Si", 0.5, 0.1667, 0.4969], ["Si", 0.6667, 0.5, 0.4969], ["Si", 0.8333, 0.8333, 0.4969], ["Si", 0.6667, 1.0, 0.4969], ["Si", 0.8333, 0.3333, 0.4969], ["Si", 0.0, 0.6667, 0.4969], ["Si", 0.0, 0.1667, 0.4969], ["C", 0.1667, 0.6667, 0.4829], ["C", 0.3333, 0.0, 0.4829], ["C", 0.1667, 0.1667, 0.4829], ["C", 0.3333, 0.5, 0.4829], ["C", 0.5, 0.8333, 0.4829], ["C", 0.5, 0.3333, 0.4829], ["C", 0.6667, 0.6667, 0.4829], ["C", 0.8333, 0.0, 0.4829], ["C", 0.6667, 0.1667, 0.4829], ["C", 0.8333, 0.5, 0.4829], ["C", 0.0, 0.8333, 0.4829], ["C", 0.0, 0.3333, 0.4829], ["Si", 0.1667, 0.6667, 0.441], ["Si", 0.3333, 0.0, 0.441], ["Si", 0.1667, 0.1667, 0.441], ["Si", 0.3333, 0.5, 0.441], ["Si", 0.5, 0.8333, 0.441], ["Si", 0.5, 0.3333, 0.441], ["Si", 0.6667, 0.6667, 0.441], ["Si", 0.8333, 0.0, 0.441], ["Si", 0.6667, 0.1667, 0.441], ["Si", 0.8333, 0.5, 0.441], ["Si", 0.0, 0.8333, 0.441], ["Si", 0.0, 0.3333, 0.441], ["C", 1.0, 0.5, 0.4271], ["C", 0.1667, 0.8333, 0.4271], ["C", 0.0, 0.0, 0.4271], ["C", 0.1667, 0.3333, 0.4271], ["C", 0.3333, 0.6667, 0.4271], ["C", 0.3333, 0.1667, 0.4271], ["C", 0.5, 0.5, 0.4271], ["C", 0.6667, 0.8333, 0.4271], ["C", 0.5, 1.0, 0.4271], ["C", 0.6667, 0.3333, 0.4271], ["C", 0.8333, 0.6667, 0.4271], ["C", 0.8333, 0.1667, 0.4271], ["Si", 1.0, 0.5, 0.385], ["Si", 0.1667, 0.8333, 0.385], ["Si", 0.0, 0.0, 0.385], ["Si", 0.1667, 0.3333, 0.385], ["Si", 0.3333, 0.6667, 0.385], ["Si", 0.3333, 0.1667, 0.385], ["Si", 0.5, 0.5, 0.385], ["Si", 0.6667, 0.8333, 0.385], ["Si", 0.5, 1.0, 0.385], ["Si", 0.6667, 0.3333, 0.385], ["Si", 0.8333, 0.6667, 0.385], ["Si", 0.8333, 0.1667, 0.385], ["C", 0.1667, 0.6667, 0.371], ["C", 0.3333, 0.0, 0.371], ["C", 0.1667, 0.1667, 0.371], ["C", 0.3333, 0.5, 0.371], ["C", 0.5, 0.8333, 0.371], ["C", 0.5, 0.3333, 0.371], ["C", 0.6667, 0.6667, 0.371], ["C", 0.8333, 0.0, 0.371], ["C", 0.6667, 0.1667, 0.371], ["C", 0.8333, 0.5, 0.371], ["C", 0.0, 0.8333, 0.371], ["C", 0.0, 0.3333, 0.371], ["H", 0.1667, 0.6667, 0.3473], ["H", 0.3333, 0.0, 0.3473], ["H", 0.1667, 0.1667, 0.3473], ["H", 0.3333, 0.5, 0.3473], ["H", 0.5, 0.8333, 0.3473], ["H", 0.5, 0.3333, 0.3473], ["H", 0.6667, 0.6667, 0.3473], ["H", 0.8333, 0.0, 0.3473], ["H", 0.6667, 0.1667, 0.3473], ["H", 0.8333, 0.5, 0.3473], ["H", 0.0, 0.8333, 0.3473], ["H", 0.0, 0.3333, 0.3473], ["Si", 0.0049, 0.504, 0.9973], ["Si", 0.1663, 0.834, 0.9993], ["Si", 0.9986, 0.9977, 0.0001], ["Si", 0.1666, 0.3329, 0.0014], ["Si", 0.3345, 0.6646, 0.0008], ["Si", 0.3342, 0.1682, 0.9972], ["Si", 0.5011, 0.5004, 0.002], ["Si", 0.6693, 0.8296, 0.0005], ["Si", 0.5004, 0.994, 0.9997], ["Si", 0.6636, 0.3254, 0.9992], ["Si", 0.83, 0.6597, 0.9996], ["Si", 0.8345, 0.1646, 1.0], ["C", 0.1688, 0.6679, 0.0136], ["C", 0.3354, 0.002, 0.0123], ["C", 0.1675, 0.1647, 0.0132], ["C", 0.3327, 0.4983, 0.0149], ["C", 0.5012, 0.8298, 0.0141], ["C", 0.4994, 0.3312, 0.0133], ["C", 0.6673, 0.6643, 0.0151], ["C", 0.8338, 0.9983, 0.0142], ["C", 0.6662, 0.1616, 0.0139], ["C", 0.8335, 0.4943, 0.0127], ["C", 0.9978, 0.8305, 0.0134], ["C", 0.0002, 0.3344, 0.013], ["Si", 0.1666, 0.6668, 0.0556], ["Si", 0.3338, 0.0009, 0.0551], ["Si", 0.1672, 0.1661, 0.0556], ["Si", 0.3331, 0.4999, 0.0565], ["Si", 0.5002, 0.8329, 0.056], ["Si", 0.4998, 0.3324, 0.0556], ["Si", 0.6671, 0.6665, 0.0564], ["Si", 0.8333, 0.9996, 0.056], ["Si", 0.6666, 0.1658, 0.0557], ["Si", 0.8336, 0.4987, 0.0551], ["Si", 0.9994, 0.8326, 0.0555], ["Si", 0.9997, 0.334, 0.0555], ["C", 0.1667, 0.5, 0.0698], ["C", 0.3333, 0.8333, 0.0698], ["C", 0.1667, 1.0, 0.0698], ["C", 0.3333, 0.3333, 0.0698], ["C", 0.5, 0.6667, 0.0698], ["C", 0.5, 0.1667, 0.0698], ["C", 0.6667, 0.5, 0.0698], ["C", 0.8333, 0.8333, 0.0698], ["C", 0.6667, 1.0, 0.0698], ["C", 0.8333, 0.3333, 0.0698], ["C", 0.0, 0.6667, 0.0698], ["C", 0.0, 0.1667, 0.0698], ["Si", 0.1667, 0.5, 0.1119], ["Si", 0.3333, 0.8333, 0.1119], ["Si", 0.1667, 1.0, 0.1119], ["Si", 0.3333, 0.3333, 0.1119], ["Si", 0.5, 0.6667, 0.1119], ["Si", 0.5, 0.1667, 0.1119], ["Si", 0.6667, 0.5, 0.1119], ["Si", 0.8333, 0.8333, 0.1119], ["Si", 0.6667, 1.0, 0.1119], ["Si", 0.8333, 0.3333, 0.1119], ["Si", 0.0, 0.6667, 0.1119], ["Si", 0.0, 0.1667, 0.1119], ["C", 0.1667, 0.6667, 0.1259], ["C", 0.3333, 0.0, 0.1259], ["C", 0.1667, 0.1667, 0.1259], ["C", 0.3333, 0.5, 0.1259], ["C", 0.5, 0.8333, 0.1259], ["C", 0.5, 0.3333, 0.1259], ["C", 0.6667, 0.6667, 0.1259], ["C", 0.8333, 0.0, 0.1259], ["C", 0.6667, 0.1667, 0.1259], ["C", 0.8333, 0.5, 0.1259], ["C", 0.0, 0.8333, 0.1259], ["C", 0.0, 0.3333, 0.1259], ["Si", 0.1667, 0.6667, 0.1678], ["Si", 0.3333, 0.0, 0.1678], ["Si", 0.1667, 0.1667, 0.1678], ["Si", 0.3333, 0.5, 0.1678], ["Si", 0.5, 0.8333, 0.1678], ["Si", 0.5, 0.3333, 0.1678], ["Si", 0.6667, 0.6667, 0.1678], ["Si", 0.8333, 0.0, 0.1678], ["Si", 0.6667, 0.1667, 0.1678], ["Si", 0.8333, 0.5, 0.1678], ["Si", 0.0, 0.8333, 0.1678], ["Si", 0.0, 0.3333, 0.1678], ["C", 1.0, 0.5, 0.1817], ["C", 0.1667, 0.8333, 0.1817], ["C", 0.0, 0.0, 0.1817], ["C", 0.1667, 0.3333, 0.1817], ["C", 0.3333, 0.6667, 0.1817], ["C", 0.3333, 0.1667, 0.1817], ["C", 0.5, 0.5, 0.1817], ["C", 0.6667, 0.8333, 0.1817], ["C", 0.5, 1.0, 0.1817], ["C", 0.6667, 0.3333, 0.1817], ["C", 0.8333, 0.6667, 0.1817], ["C", 0.8333, 0.1667, 0.1817], ["Si", 1.0, 0.5, 0.2237], ["Si", 0.1667, 0.8333, 0.2237], ["Si", 0.0, 0.0, 0.2237], ["Si", 0.1667, 0.3333, 0.2237], ["Si", 0.3333, 0.6667, 0.2237], ["Si", 0.3333, 0.1667, 0.2237], ["Si", 0.5, 0.5, 0.2237], ["Si", 0.6667, 0.8333, 0.2237], ["Si", 0.5, 1.0, 0.2237], ["Si", 0.6667, 0.3333, 0.2237], ["Si", 0.8333, 0.6667, 0.2237], ["Si", 0.8333, 0.1667, 0.2237], ["C", 0.1667, 0.6667, 0.2377], ["C", 0.3333, 0.0, 0.2377], ["C", 0.1667, 0.1667, 0.2377], ["C", 0.3333, 0.5, 0.2377], ["C", 0.5, 0.8333, 0.2377], ["C", 0.5, 0.3333, 0.2377], ["C", 0.6667, 0.6667, 0.2377], ["C", 0.8333, 0.0, 0.2377], ["C", 0.6667, 0.1667, 0.2377], ["C", 0.8333, 0.5, 0.2377], ["C", 0.0, 0.8333, 0.2377], ["C", 0.0, 0.3333, 0.2377], ["H", 0.1667, 0.6667, 0.2615], ["H", 0.3333, 0.0, 0.2615], ["H", 0.1667, 0.1667, 0.2615], ["H", 0.3333, 0.5, 0.2615], ["H", 0.5, 0.8333, 0.2615], ["H", 0.5, 0.3333, 0.2615], ["H", 0.6667, 0.6667, 0.2615], ["H", 0.8333, 0.0, 0.2615], ["H", 0.6667, 0.1667, 0.2615], ["H", 0.8333, 0.5, 0.2615], ["H", 0.0, 0.8333, 0.2615], ["H", 0.0, 0.3333, 0.2615], ["Ga", 0.9904, 0.1672, 0.6967], ["O", 0.4948, 0.6959, 0.7486], ["Ga", 0.3542, 0.3096, 0.8812], ["O", 0.2935, 0.6249, 0.8616], ["O", 0.7875, 0.8629, 0.7573], ["O", 0.5116, 0.0269, 0.6458], ["Ga", 0.9853, 0.6879, 0.7085], ["Ga", 0.5304, 0.1293, 0.8761], ["O", 0.2955, 0.6853, 0.799], ["O", 0.5077, 0.9786, 0.9629], ["O", 0.835, 0.1577, 0.9636], ["O", 0.6481, 0.7122, 0.6968], ["O", 0.2398, 0.3548, 0.8008], ["O", 0.9985, 0.0115, 0.9633], ["O", 0.9941, 0.4077, 0.8353], ["Ga", 0.8237, 0.939, 0.9346], ["O", 0.6422, 0.2684, 0.8496], ["O", 0.6454, 0.0101, 0.7468], ["Ga", 0.6611, 0.037, 0.6718], ["O", 0.8502, 0.0774, 0.8518], ["O", 0.3084, 0.7819, 0.9158], ["Ga", 0.3268, 0.8543, 0.7004], ["O", 0.8628, 0.488, 0.7031], ["O", 0.3303, 0.6699, 0.6452], ["O", 0.4987, 0.5079, 0.9654], ["O", 0.8459, 0.6246, 0.8551], ["O", 0.5073, 0.863, 0.6921], ["Ga", 0.1472, 0.9913, 0.67], ["Ga", 0.3861, 0.8619, 0.8199], ["Ga", 0.0029, 0.0715, 0.8723], ["O", 0.9635, 0.1712, 0.7895], ["Ga", 0.9886, 0.9015, 0.7683], ["O", 0.5813, 0.445, 0.9145], ["O", 0.6734, 0.3437, 0.6449], ["Ga", 0.0297, 0.8263, 0.8308], ["Ga", 0.4353, 0.416, 0.7849], ["O", 0.6652, 0.9587, 0.9188], ["O", 0.9896, 0.9935, 0.646], ["Ga", 0.8329, 0.3618, 0.6685], ["O", 0.9829, 0.8473, 0.6931], ["O", 0.3372, 0.5212, 0.6906], ["O", 0.331, 0.843, 0.7425], ["Ga", 0.59, 0.235, 0.8095], ["Ga", 0.2296, 0.1801, 0.8179], ["O", 0.8886, 0.7516, 0.7999], ["O", 0.8052, 0.0012, 0.6926], ["O", 0.3081, 0.02, 0.6959], ["O", 0.4573, 0.4697, 0.8587], ["O", 0.4863, 0.5116, 0.6453], ["O", 0.8205, 0.6799, 0.6454], ["O", 0.0263, 0.5242, 0.9612], ["O", 0.1571, 0.6755, 0.6961], ["O", 0.8147, 0.6439, 0.9641], ["Ga", 0.2212, 0.7372, 0.8783], ["O", 0.1772, 0.3559, 0.6451], ["O", 0.0464, 0.6824, 0.9012], ["O", 0.4267, 0.267, 0.8077], ["O", 0.6736, 0.8212, 0.9641], ["Ga", 0.1335, 0.2646, 0.7632], ["O", 0.5836, 0.873, 0.8094], ["O", 0.1982, 0.8128, 0.8422], ["Ga", 0.458, 0.6281, 0.876], ["O", 0.0013, 0.5005, 0.6452], ["Ga", 0.666, 0.6041, 0.9383], ["Ga", 0.6226, 0.7691, 0.7825], ["Mg", 0.2008, 0.5084, 0.8245], ["O", 0.4982, 0.9541, 0.8577], ["O", 0.4516, 0.3258, 0.6969], ["Ga", 0.9876, 0.4117, 0.7284], ["O", 0.1819, 0.2062, 0.8564], ["Mg", 0.6561, 0.5911, 0.8386], ["O", 0.1774, 0.3395, 0.9646], ["O", 0.7293, 0.1758, 0.8018], ["O", 0.6593, 0.8348, 0.6452], ["O", 0.1644, 0.8398, 0.9636], ["O", 0.0078, 0.3559, 0.6892], ["O", 0.9892, 0.0858, 0.9125], ["O", 0.8176, 0.3312, 0.7503], ["O", 0.4388, 0.0283, 0.7976], ["O", 0.1071, 0.9941, 0.8066], ["O", 0.4708, 0.6425, 0.917], ["Ga", 0.3063, 0.6689, 0.7585], ["O", 0.9647, 0.7173, 0.7491], ["Ga", 0.7989, 0.5836, 0.7743], ["Ga", 0.4931, 0.681, 0.6689], ["O", 0.3394, 0.3558, 0.7482], ["Ga", 0.4825, 0.8137, 0.9357], ["Ga", 0.6773, 0.1187, 0.9416], ["O", 0.6751, 0.21, 0.6928], ["Ga", 0.3257, 0.3485, 0.6693], ["O", 0.1716, 0.8613, 0.6455], ["Ga", 0.81, 0.1582, 0.765], ["Ga", 0.6707, 0.3351, 0.7275], ["Ga", 0.1462, 0.1748, 0.9407], ["Ga", 0.1289, 0.6923, 0.9391], ["O", 0.3429, 0.6574, 0.9638], ["O", 0.3884, 0.1648, 0.8931], ["O", 0.4882, 0.1806, 0.7428], ["O", 0.6527, 0.4884, 0.7452], ["Ga", 0.8198, 0.8206, 0.67], ["O", 0.329, 0.1813, 0.9594], ["O", 0.1388, 0.0827, 0.751], ["Mg", 0.5027, 0.519, 0.7216], ["O", 0.7958, 0.7664, 0.9151], ["Mg", 0.8336, 0.4463, 0.8415], ["Mg", 0.4954, 0.1919, 0.6701], ["Ga", 0.1706, 0.525, 0.6703], ["Ga", 0.6622, 0.863, 0.7241], ["Ga", 0.8972, 0.2223, 0.8229], ["O", 0.152, 0.4887, 0.7511], ["O", 0.5777, 0.5917, 0.7982], ["Ga", 0.5105, 0.2669, 0.9314], ["O", 0.6397, 0.2891, 0.9636], ["O", 0.2674, 0.3342, 0.9149], ["Ga", 0.6579, 0.9259, 0.8477], ["O", 0.3278, 0.1807, 0.6452], ["O", 0.0007, 0.9007, 0.8663], ["O", 0.8196, 0.1777, 0.646], ["O", 0.9771, 0.216, 0.7359], ["O", 0.621, 0.1912, 0.9121], ["Ga", 0.3413, 0.49, 0.9425], ["Ga", 0.4778, 0.0149, 0.7583], ["Ga", 0.9079, 0.7319, 0.8894], ["O", 0.6364, 0.7543, 0.8598], ["O", 0.1645, 0.1715, 0.691], ["O", 0.7306, 0.4432, 0.8038], ["Ga", 0.3148, 0.1771, 0.7258]]}, "structure_after_r2scan": {"lattice_angstrom": [[9.228, 5.328, 0.0], [-9.228, 5.328, 0.0], [0.0, 0.0, 45.015]], "sites_fractional": [["Si", 0.9987, 0.5021, 0.6087], ["Si", 0.1654, 0.8389, 0.6098], ["Si", 0.9963, 0.9989, 0.6092], ["Si", 0.1661, 0.337, 0.6085], ["Si", 0.3307, 0.6682, 0.6083], ["Si", 0.3314, 0.1693, 0.6081], ["Si", 0.4979, 0.5033, 0.6086], ["Si", 0.6637, 0.834, 0.608], ["Si", 0.5003, 0.005, 0.609], ["Si", 0.6668, 0.3367, 0.6084], ["Si", 0.8308, 0.67, 0.6096], ["Si", 0.8301, 0.169, 0.609], ["C", 0.165, 0.6699, 0.5958], ["C", 0.3334, 0.0033, 0.595], ["C", 0.1634, 0.1678, 0.5954], ["C", 0.3317, 0.5025, 0.5942], ["C", 0.4978, 0.8357, 0.5954], ["C", 0.499, 0.3364, 0.5952], ["C", 0.6643, 0.6685, 0.5947], ["C", 0.8311, 0.0018, 0.5956], ["C", 0.666, 0.1694, 0.5942], ["C", 0.8333, 0.5038, 0.5953], ["C", 0.9982, 0.8349, 0.5948], ["C", 0.9983, 0.3346, 0.5952], ["Si", 0.1661, 0.6672, 0.5532], ["Si", 0.3335, 0.0006, 0.5531], ["Si", 0.1658, 0.1665, 0.5531], ["Si", 0.3331, 0.5004, 0.5527], ["Si", 0.4995, 0.8336, 0.553], ["Si", 0.4999, 0.3338, 0.553], ["Si", 0.6662, 0.6668, 0.5529], ["Si", 0.833, 0.0002, 0.5531], ["Si", 0.6665, 0.167, 0.5528], ["Si", 0.8336, 0.5009, 0.5531], ["Si", 0.9997, 0.8334, 0.5531], ["Si", 0.9995, 0.3332, 0.553], ["C", 0.1667, 0.5, 0.539], ["C", 0.3333, 0.8333, 0.539], ["C", 0.1667, 1.0, 0.539], ["C", 0.3333, 0.3333, 0.539], ["C", 0.5, 0.6667, 0.539], ["C", 0.5, 0.1667, 0.539], ["C", 0.6667, 0.5, 0.539], ["C", 0.8333, 0.8333, 0.539], ["C", 0.6667, 1.0, 0.539], ["C", 0.8333, 0.3333, 0.539], ["C", 0.0, 0.6667, 0.539], ["C", 0.0, 0.1667, 0.539], ["Si", 0.1667, 0.5, 0.4969], ["Si", 0.3333, 0.8333, 0.4969], ["Si", 0.1667, 1.0, 0.4969], ["Si", 0.3333, 0.3333, 0.4969], ["Si", 0.5, 0.6667, 0.4969], ["Si", 0.5, 0.1667, 0.4969], ["Si", 0.6667, 0.5, 0.4969], ["Si", 0.8333, 0.8333, 0.4969], ["Si", 0.6667, 1.0, 0.4969], ["Si", 0.8333, 0.3333, 0.4969], ["Si", 0.0, 0.6667, 0.4969], ["Si", 0.0, 0.1667, 0.4969], ["C", 0.1667, 0.6667, 0.4829], ["C", 0.3333, 0.0, 0.4829], ["C", 0.1667, 0.1667, 0.4829], ["C", 0.3333, 0.5, 0.4829], ["C", 0.5, 0.8333, 0.4829], ["C", 0.5, 0.3333, 0.4829], ["C", 0.6667, 0.6667, 0.4829], ["C", 0.8333, 0.0, 0.4829], ["C", 0.6667, 0.1667, 0.4829], ["C", 0.8333, 0.5, 0.4829], ["C", 0.0, 0.8333, 0.4829], ["C", 0.0, 0.3333, 0.4829], ["Si", 0.1667, 0.6667, 0.441], ["Si", 0.3333, 0.0, 0.441], ["Si", 0.1667, 0.1667, 0.441], ["Si", 0.3333, 0.5, 0.441], ["Si", 0.5, 0.8333, 0.441], ["Si", 0.5, 0.3333, 0.441], ["Si", 0.6667, 0.6667, 0.441], ["Si", 0.8333, 0.0, 0.441], ["Si", 0.6667, 0.1667, 0.441], ["Si", 0.8333, 0.5, 0.441], ["Si", 0.0, 0.8333, 0.441], ["Si", 0.0, 0.3333, 0.441], ["C", 1.0, 0.5, 0.4271], ["C", 0.1667, 0.8333, 0.4271], ["C", 0.0, 0.0, 0.4271], ["C", 0.1667, 0.3333, 0.4271], ["C", 0.3333, 0.6667, 0.4271], ["C", 0.3333, 0.1667, 0.4271], ["C", 0.5, 0.5, 0.4271], ["C", 0.6667, 0.8333, 0.4271], ["C", 0.5, 1.0, 0.4271], ["C", 0.6667, 0.3333, 0.4271], ["C", 0.8333, 0.6667, 0.4271], ["C", 0.8333, 0.1667, 0.4271], ["Si", 1.0, 0.5, 0.385], ["Si", 0.1667, 0.8333, 0.385], ["Si", 0.0, 0.0, 0.385], ["Si", 0.1667, 0.3333, 0.385], ["Si", 0.3333, 0.6667, 0.385], ["Si", 0.3333, 0.1667, 0.385], ["Si", 0.5, 0.5, 0.385], ["Si", 0.6667, 0.8333, 0.385], ["Si", 0.5, 1.0, 0.385], ["Si", 0.6667, 0.3333, 0.385], ["Si", 0.8333, 0.6667, 0.385], ["Si", 0.8333, 0.1667, 0.385], ["C", 0.1667, 0.6667, 0.371], ["C", 0.3333, 0.0, 0.371], ["C", 0.1667, 0.1667, 0.371], ["C", 0.3333, 0.5, 0.371], ["C", 0.5, 0.8333, 0.371], ["C", 0.5, 0.3333, 0.371], ["C", 0.6667, 0.6667, 0.371], ["C", 0.8333, 0.0, 0.371], ["C", 0.6667, 0.1667, 0.371], ["C", 0.8333, 0.5, 0.371], ["C", 0.0, 0.8333, 0.371], ["C", 0.0, 0.3333, 0.371], ["H", 0.1667, 0.6667, 0.3473], ["H", 0.3333, 0.0, 0.3473], ["H", 0.1667, 0.1667, 0.3473], ["H", 0.3333, 0.5, 0.3473], ["H", 0.5, 0.8333, 0.3473], ["H", 0.5, 0.3333, 0.3473], ["H", 0.6667, 0.6667, 0.3473], ["H", 0.8333, 0.0, 0.3473], ["H", 0.6667, 0.1667, 0.3473], ["H", 0.8333, 0.5, 0.3473], ["H", 0.0, 0.8333, 0.3473], ["H", 0.0, 0.3333, 0.3473], ["Si", 0.0067, 0.504, 0.9973], ["Si", 0.1676, 0.8331, 0.9991], ["Si", 0.9987, 0.9965, 0.0005], ["Si", 0.1668, 0.3315, 0.0018], ["Si", 0.3353, 0.6634, 0.0012], ["Si", 0.335, 0.1667, 0.9978], ["Si", 0.5023, 0.4992, 0.0022], ["Si", 0.6698, 0.8289, 0.0007], ["Si", 0.5035, 0.9947, 0.9996], ["Si", 0.6649, 0.3257, 0.9997], ["Si", 0.829, 0.6578, 0.9993], ["Si", 0.837, 0.166, 0.0004], ["C", 0.1701, 0.6677, 0.0137], ["C", 0.3369, 0.0008, 0.0121], ["C", 0.1677, 0.1634, 0.0134], ["C", 0.3337, 0.4972, 0.015], ["C", 0.502, 0.8295, 0.014], ["C", 0.5001, 0.3306, 0.0136], ["C", 0.668, 0.6641, 0.0151], ["C", 0.8341, 0.9978, 0.0143], ["C", 0.6679, 0.162, 0.0141], ["C", 0.8349, 0.4944, 0.0127], ["C", 0.9983, 0.8291, 0.013], ["C", 0.0019, 0.3348, 0.0135], ["Si", 0.1669, 0.6667, 0.0556], ["Si", 0.3342, 0.0006, 0.0551], ["Si", 0.1671, 0.1657, 0.0558], ["Si", 0.3332, 0.4997, 0.0565], ["Si", 0.5003, 0.8328, 0.056], ["Si", 0.4998, 0.3323, 0.0558], ["Si", 0.6672, 0.6664, 0.0564], ["Si", 0.8332, 0.9993, 0.056], ["Si", 0.6668, 0.1657, 0.0558], ["Si", 0.8339, 0.4987, 0.0551], ["Si", 0.9992, 0.8321, 0.0554], ["Si", 0.9999, 0.3342, 0.0556], ["C", 0.1667, 0.5, 0.0698], ["C", 0.3333, 0.8333, 0.0698], ["C", 0.1667, 1.0, 0.0698], ["C", 0.3333, 0.3333, 0.0698], ["C", 0.5, 0.6667, 0.0698], ["C", 0.5, 0.1667, 0.0698], ["C", 0.6667, 0.5, 0.0698], ["C", 0.8333, 0.8333, 0.0698], ["C", 0.6667, 1.0, 0.0698], ["C", 0.8333, 0.3333, 0.0698], ["C", 0.0, 0.6667, 0.0698], ["C", 0.0, 0.1667, 0.0698], ["Si", 0.1667, 0.5, 0.1119], ["Si", 0.3333, 0.8333, 0.1119], ["Si", 0.1667, 1.0, 0.1119], ["Si", 0.3333, 0.3333, 0.1119], ["Si", 0.5, 0.6667, 0.1119], ["Si", 0.5, 0.1667, 0.1119], ["Si", 0.6667, 0.5, 0.1119], ["Si", 0.8333, 0.8333, 0.1119], ["Si", 0.6667, 1.0, 0.1119], ["Si", 0.8333, 0.3333, 0.1119], ["Si", 0.0, 0.6667, 0.1119], ["Si", 0.0, 0.1667, 0.1119], ["C", 0.1667, 0.6667, 0.1259], ["C", 0.3333, 0.0, 0.1259], ["C", 0.1667, 0.1667, 0.1259], ["C", 0.3333, 0.5, 0.1259], ["C", 0.5, 0.8333, 0.1259], ["C", 0.5, 0.3333, 0.1259], ["C", 0.6667, 0.6667, 0.1259], ["C", 0.8333, 0.0, 0.1259], ["C", 0.6667, 0.1667, 0.1259], ["C", 0.8333, 0.5, 0.1259], ["C", 0.0, 0.8333, 0.1259], ["C", 0.0, 0.3333, 0.1259], ["Si", 0.1667, 0.6667, 0.1678], ["Si", 0.3333, 0.0, 0.1678], ["Si", 0.1667, 0.1667, 0.1678], ["Si", 0.3333, 0.5, 0.1678], ["Si", 0.5, 0.8333, 0.1678], ["Si", 0.5, 0.3333, 0.1678], ["Si", 0.6667, 0.6667, 0.1678], ["Si", 0.8333, 0.0, 0.1678], ["Si", 0.6667, 0.1667, 0.1678], ["Si", 0.8333, 0.5, 0.1678], ["Si", 0.0, 0.8333, 0.1678], ["Si", 0.0, 0.3333, 0.1678], ["C", 1.0, 0.5, 0.1817], ["C", 0.1667, 0.8333, 0.1817], ["C", 0.0, 0.0, 0.1817], ["C", 0.1667, 0.3333, 0.1817], ["C", 0.3333, 0.6667, 0.1817], ["C", 0.3333, 0.1667, 0.1817], ["C", 0.5, 0.5, 0.1817], ["C", 0.6667, 0.8333, 0.1817], ["C", 0.5, 1.0, 0.1817], ["C", 0.6667, 0.3333, 0.1817], ["C", 0.8333, 0.6667, 0.1817], ["C", 0.8333, 0.1667, 0.1817], ["Si", 1.0, 0.5, 0.2237], ["Si", 0.1667, 0.8333, 0.2237], ["Si", 0.0, 0.0, 0.2237], ["Si", 0.1667, 0.3333, 0.2237], ["Si", 0.3333, 0.6667, 0.2237], ["Si", 0.3333, 0.1667, 0.2237], ["Si", 0.5, 0.5, 0.2237], ["Si", 0.6667, 0.8333, 0.2237], ["Si", 0.5, 1.0, 0.2237], ["Si", 0.6667, 0.3333, 0.2237], ["Si", 0.8333, 0.6667, 0.2237], ["Si", 0.8333, 0.1667, 0.2237], ["C", 0.1667, 0.6667, 0.2377], ["C", 0.3333, 0.0, 0.2377], ["C", 0.1667, 0.1667, 0.2377], ["C", 0.3333, 0.5, 0.2377], ["C", 0.5, 0.8333, 0.2377], ["C", 0.5, 0.3333, 0.2377], ["C", 0.6667, 0.6667, 0.2377], ["C", 0.8333, 0.0, 0.2377], ["C", 0.6667, 0.1667, 0.2377], ["C", 0.8333, 0.5, 0.2377], ["C", 0.0, 0.8333, 0.2377], ["C", 0.0, 0.3333, 0.2377], ["H", 0.1667, 0.6667, 0.2615], ["H", 0.3333, 0.0, 0.2615], ["H", 0.1667, 0.1667, 0.2615], ["H", 0.3333, 0.5, 0.2615], ["H", 0.5, 0.8333, 0.2615], ["H", 0.5, 0.3333, 0.2615], ["H", 0.6667, 0.6667, 0.2615], ["H", 0.8333, 0.0, 0.2615], ["H", 0.6667, 0.1667, 0.2615], ["H", 0.8333, 0.5, 0.2615], ["H", 0.0, 0.8333, 0.2615], ["H", 0.0, 0.3333, 0.2615], ["Ga", 0.9943, 0.1595, 0.697], ["O", 0.5081, 0.6897, 0.7499], ["Ga", 0.3844, 0.3219, 0.8863], ["O", 0.3095, 0.6297, 0.8622], ["O", 0.7996, 0.8566, 0.7555], ["O", 0.5109, 0.018, 0.6456], ["Ga", 0.9746, 0.6671, 0.7053], ["Ga", 0.5502, 0.1301, 0.8768], ["O", 0.3214, 0.6916, 0.8007], ["O", 0.5185, 0.9805, 0.9627], ["O", 0.845, 0.1661, 0.9642], ["O", 0.6485, 0.703, 0.6964], ["O", 0.2685, 0.3608, 0.8006], ["O", 0.9986, 0.009, 0.9636], ["O", 0.019, 0.4048, 0.8357], ["Ga", 0.8355, 0.9308, 0.9341], ["O", 0.6673, 0.2643, 0.8501], ["O", 0.6585, 0.0023, 0.7474], ["Ga", 0.661, 0.0257, 0.6708], ["O", 0.8744, 0.0761, 0.8525], ["O", 0.3256, 0.7824, 0.9165], ["Ga", 0.3249, 0.8424, 0.7012], ["O", 0.8336, 0.4753, 0.6995], ["O", 0.3292, 0.6631, 0.6455], ["O", 0.4998, 0.5048, 0.9655], ["O", 0.8313, 0.596, 0.859], ["O", 0.5068, 0.8526, 0.6926], ["Ga", 0.1457, 0.9827, 0.6697], ["Ga", 0.413, 0.8679, 0.8212], ["Ga", 0.0305, 0.0725, 0.8722], ["O", 0.9795, 0.1571, 0.7902], ["Ga", 0.9906, 0.8795, 0.7613], ["O", 0.5701, 0.4295, 0.9144], ["O", 0.67, 0.3351, 0.6445], ["Ga", 0.0882, 0.8704, 0.828], ["Ga", 0.488, 0.4122, 0.7787], ["O", 0.681, 0.9576, 0.9184], ["O", 0.9884, 0.9876, 0.646], ["Ga", 0.828, 0.3501, 0.6678], ["O", 0.9819, 0.8374, 0.6931], ["O", 0.3383, 0.5112, 0.6908], ["O", 0.3417, 0.8401, 0.7431], ["Ga", 0.6219, 0.2361, 0.81], ["Ga", 0.2843, 0.22, 0.823], ["O", 0.9459, 0.7733, 0.7981], ["O", 0.8086, 0.9942, 0.6929], ["O", 0.3083, 0.0092, 0.6958], ["O", 0.4636, 0.4697, 0.8593], ["O", 0.4863, 0.5064, 0.6452], ["O", 0.8204, 0.6749, 0.6453], ["O", 0.032, 0.5257, 0.9613], ["O", 0.1528, 0.6639, 0.6962], ["O", 0.807, 0.6372, 0.9639], ["Ga", 0.2401, 0.7436, 0.8789], ["O", 0.1764, 0.3503, 0.6452], ["O", 0.0653, 0.6888, 0.9007], ["O", 0.4744, 0.2889, 0.8087], ["O", 0.6728, 0.8207, 0.9639], ["Ga", 0.1518, 0.2327, 0.767], ["O", 0.6106, 0.8715, 0.8102], ["O", 0.2314, 0.8285, 0.8428], ["Ga", 0.4706, 0.6312, 0.8771], ["O", 0.9998, 0.492, 0.6457], ["Ga", 0.6623, 0.5976, 0.937], ["Ga", 0.6422, 0.7667, 0.7827], ["Mg", 0.2256, 0.5079, 0.8246], ["O", 0.5242, 0.9564, 0.8582], ["O", 0.4543, 0.3168, 0.6958], ["Ga", 0.0143, 0.3976, 0.7312], ["O", 0.2098, 0.2187, 0.8602], ["Mg", 0.6601, 0.5817, 0.8411], ["O", 0.1773, 0.3359, 0.9651], ["O", 0.7565, 0.1743, 0.8018], ["O", 0.6588, 0.8326, 0.6455], ["O", 0.1694, 0.8388, 0.9633], ["O", 0.0088, 0.3491, 0.6908], ["O", 0.0045, 0.0761, 0.9121], ["O", 0.8326, 0.3192, 0.7478], ["O", 0.4676, 0.0321, 0.7978], ["O", 0.1722, 0.0408, 0.8091], ["O", 0.4864, 0.64, 0.9183], ["Ga", 0.3242, 0.6713, 0.7603], ["O", 0.9519, 0.694, 0.7459], ["Ga", 0.8115, 0.5841, 0.7768], ["Ga", 0.4921, 0.6732, 0.6685], ["O", 0.3459, 0.333, 0.748], ["Ga", 0.4988, 0.8122, 0.9375], ["Ga", 0.6907, 0.1138, 0.9412], ["O", 0.6738, 0.1947, 0.692], ["Ga", 0.3267, 0.3388, 0.6683], ["O", 0.1702, 0.8544, 0.6455], ["Ga", 0.8278, 0.1486, 0.7652], ["Ga", 0.6842, 0.3271, 0.7263], ["Ga", 0.1522, 0.1731, 0.9416], ["Ga", 0.1427, 0.6931, 0.9393], ["O", 0.3461, 0.6556, 0.964], ["O", 0.4029, 0.1598, 0.8936], ["O", 0.5001, 0.1728, 0.7414], ["O", 0.6455, 0.4673, 0.7485], ["Ga", 0.8211, 0.8162, 0.6694], ["O", 0.3294, 0.1767, 0.9599], ["O", 0.1458, 0.0576, 0.7495], ["Mg", 0.5015, 0.5056, 0.7192], ["O", 0.8059, 0.7595, 0.9146], ["Mg", 0.8593, 0.4463, 0.8428], ["Mg", 0.4968, 0.1818, 0.669], ["Ga", 0.1687, 0.5137, 0.6696], ["Ga", 0.6653, 0.8534, 0.7237], ["Ga", 0.923, 0.2201, 0.8234], ["O", 0.169, 0.4977, 0.7536], ["O", 0.6273, 0.5958, 0.7966], ["Ga", 0.5155, 0.2548, 0.9328], ["O", 0.6425, 0.2917, 0.9642], ["O", 0.2728, 0.3358, 0.9162], ["Ga", 0.6829, 0.9262, 0.8487], ["O", 0.3287, 0.1751, 0.6449], ["O", 0.014, 0.8949, 0.864], ["O", 0.8205, 0.1718, 0.646], ["O", 0.0028, 0.2095, 0.7373], ["O", 0.6387, 0.1944, 0.9127], ["Ga", 0.3416, 0.4882, 0.9438], ["Ga", 0.4927, 0.012, 0.7582], ["Ga", 0.919, 0.7277, 0.8878], ["O", 0.6503, 0.7511, 0.861], ["O", 0.1661, 0.1616, 0.6905], ["O", 0.7721, 0.4407, 0.8031], ["Ga", 0.3244, 0.1642, 0.7243]]}, "definitions": "The barrier for holes is the channel's valence edge less the insulator's, and that for electrons is the insulator's conduction edge less the channel's. By our own rule, the glass's valence edge passes over one filled level for every 20 anions, which in oxides usually puts it 0.2 to 0.7 eV under the highest, and with nitrogen can put it further. Its conduction edge passes over up to as many empty levels that are spread over fewer than ten atoms.", "run_times": ["r²SCAN and HSE06 on the channel's crystal (8 atoms): 8 s on 16 vCPUs (Intel Xeon).", "melt, quench and vibrations of the glass with PET-MAD, 6 runs (125 atoms): 1,055 to 1,255 s each on 4 vCPUs (Intel Xeon).", "r²SCAN relaxation of the glass in the DFT code, 6 runs (125 atoms): 165 to 654 s each on 16 vCPUs (AMD EPYC, Intel Xeon).", "levels of the glass in the DFT code, once with HSE06 and twice with dielectric-dependent PBE0, 6 runs (125 atoms): 412 to 789 s each on 16 vCPUs (AMD EPYC, Intel Xeon).", "melt and quench of the insulator on the channel with PET-MAD, 10 runs (295 atoms): 1,247 to 1,895 s each on 16 vCPUs (AMD EPYC, Intel Xeon).", "r²SCAN relaxation of the stack in the DFT code, 10 runs (391 atoms): 173 to 507 s each on 16 vCPUs (AMD EPYC, Intel Xeon)."]}